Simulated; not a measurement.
{"formula": "HfTiO4", "space_group": "I-4m2", "property": "point defect", "of": {"defect": "O vacancy", "site": ["O", "4e", 0, 0, 0.2131]}, "method": {"name": "HSE06 supercell at one k-point, with the atoms held where r²SCAN left them after a search in PBEsol, and corrected for its size", "program": "VASP 6.6.1, with our DFT code for the band gap and the permittivities, and pydefect 0.10.1 for the correction", "known_error": "Seven anion vacancies' levels were 0.5 eV from measured ones on average."}, "notes": ["Charges from +2 to 0 were calculated, in a supercell of 54 atoms whose images lie 9.7 Å apart. There, at one mean-value k-point, away from Γ, VASP relaxed six defect structures with PBEsol, and then, with r²SCAN, the best at each charge that the defect held. A relaxation stops, often at its first step in the second functional, once it is predicted to gain under 4 meV more in the first or 8 meV in the second, and that gain is counted. One that runs out of steps may have up to 50 meV left. The size correction (after Kumagai and Oba) uses a static permittivity taken as 16 to over 200 by axis. In our DFT code's perturbation theory with r²SCAN a polar vibration is imaginary, at 131i cm⁻¹, so the crystal has no static permittivity of its own, and that vibration is taken as real and very soft. Of two sites it is on the one that is lowest at a charge of +2, by 0.89 eV in PBEsol. Its other charges were started only there, and on another site its levels may differ.", "In such a compound of Ti, HSE06's gap may be too wide as well as too narrow, and the levels' depths err with it.", "The remaining notes are on the crystal's structure and ground state.", "The gap in r²SCAN is typically 20 to 30% too narrow, by our tests."], "caution": "Some of these results are doubtful; see the notes after them.", "values": {"host_band_gap_eV": 3.77, "stable_charges": [2, 1, 0], "further_charges_may_be_stable": true, "transition_levels": [{"charges": "+2/+1", "above_valence_band_eV": 3.5, "below_conduction_band_eV": 0.26}, {"charges": "+1/0", "above_valence_band_eV": null, "below_conduction_band_eV": null}]}, "structure": {"cell": {"a": 3.889, "c": 10.081}, "sites": [["Hf", "2a", 0, 0, 0], ["Ti", "2c", 0, 0.5, 0.25], ["O", "4e", 0, 0, 0.2131], ["O", "4f", 0, 0.5, 0.0546]], "relaxed_in": "r²SCAN", "starting_structure": "a calculated one from the Open Quantum Materials Database"}, "ground_state": {"method": "r²SCAN", "program": "our DFT code", "energy_above_hull_meV_per_atom": 46, "magnetic_order": "none"}, "notes_on_the_results": {"notes": ["By its imaginary polar vibration the perfect crystal would distort at 0 K, and these numbers are for the undistorted form.", "VASP then ran HSE06 on two of the defect's structures and on the perfect cell, with the atoms held. Those are the states that were stable in r²SCAN or might become so, and the hybrid hasn't tested any other charge. The valence-band top is the perfect cell's highest level, moved by r²SCAN's step from its k-point to the true top, and the gap of 3.8 eV is HSE06's by our DFT code. These values leave out spin–orbit coupling, which hardly changes the ground state's gap.", "As the Fermi level rises through the gap, the defect's charge goes from +2 to +1, then 0. (+2/+1) lies 3.50 eV above the valence-band top and 0.26 eV below the conduction-band bottom. (+1/0) isn't settled: at a charge of 0, a further electron may well be held like the one before it, but this method can't show by how much. It isn't known whether the defect can turn negative.", "Counting from the valence-band top, the study from r²SCAN's energies, in the same gap, has (+2/+1) at 3.48 eV; (+1/0) not settled. That study's energy at a charge of +1 isn't plain r²SCAN's, whose self-interaction tends to spread a carrier. The trapped electron's energy is taken from its orbital, as calculated in the same structure without that carrier.", "At a charge of +2, its 2 nearest Ti (at first 1.98 Å away) move about 0.3 Å outwards, and its nearest Hf (at first 2.15 Å away) moves about 0.2 Å outwards. At a charge of +1, with one unpaired electron and 87% of the atoms' spin on one Ti, its 2 nearest Ti (at first 1.98 Å away) move about 0.2 Å outwards, and its nearest Hf (at first 2.15 Å away) moves about 0.2 Å outwards.", "The remaining notes are on the crystal's structure and ground state.", "Another structure of this formula, one from the Materials Project in space group P1, lies 17 meV per atom below the crystal."]}, "run_times": {"this_property": ["Our DFT code, r²SCAN single point (6 atoms, 147 k-points): 5 s on 4 vCPUs (AMD EPYC).", "Our DFT code, HSE06 single point with band energies (6 atoms, 147 k-points, bands at 4 k-points): 56 s on 16 vCPUs (AMD EPYC).", "Our DFT code, r²SCAN single point with band energies (6 atoms, 243 k-points, bands at 4 k-points): 6 s on 4 vCPUs (AMD EPYC).", "Our DFT code, r²SCAN DFPT Γ-point phonons, permittivity and Born charges with their ground state (6 atoms, 200 k-points, further k-points of its own for the field's response): 29 s on 4 vCPUs (AMD EPYC).", "pydefect, finite-size charge corrections, 10 runs: 2 to 8 s each on 4 vCPUs, summing to 31 s.", "Its runs, timed or not, include those on the perfect crystal, and the semilocal search for the defect's structures."]}}